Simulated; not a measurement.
{"formula": "MgRuZn4", "space_group": "Immm", "property": "relaxed structure and formation energy", "method": {"name": "r²SCAN", "program": "dft", "known_error": "On alloys and other crystals with few anions or none in our tests, it missed measured formation enthalpies by 0.05 eV per atom and volumes by 1.5% on average. Its competing phases and elements may have used any of our builds. Put on one zero, their energies agreed within 0.13 meV per atom in nine of ten, but about one magnetic run in fifty ended in another state."}, "notes": ["A learned potential took the relaxation's first steps, and DFT finished it. No distortion of lower symmetry was looked for, except any that an order of spins or orbitals brings, so the crystal may be unstable against one.", "The hull is built from a list of measured and predicted phases of these elements, in the same method. Most of those were relaxed by a learned potential and then loosely by DFT, which in a few left the potential's cell as it was.", "In our tests the cohesive energies of 22 transition metals missed by 0.4 eV per atom on average, and a compound carries its elements' errors in proportion.", "The states at the Fermi level are averaged over about 0.1 eV.", "The formation energy is relative to hcp Mg, hcp Ru and hcp Zn.", "Our list of phases has no other structure of this formula, so none was compared."], "structure": {"cell": {"a": 4.189, "b": 5.427, "c": 7.495}, "sites": [["Mg", "2a", 0, 0, 0], ["Ru", "2d", 0.5, 0, 0.5], ["Zn", "8l", 0, 0.2414, 0.3351]], "relaxed_in": "r²SCAN", "before_relaxation": {"source": "a calculated one from the Alexandria database", "space_group": "Immm", "cell": {"a": 4.245, "b": 5.467, "c": 7.613}, "sites": [["Mg", "2a", 0, 0, 0], ["Ru", "2d", 0.5, 0, 0.5], ["Zn", "8l", 0, 0.2421, 0.3352]]}}, "values": {"formation_energy_eV_per_atom": -0.157, "energy_above_hull_meV_per_atom": 44, "cohesive_energy_eV_per_atom": 2.47, "band_gap_eV": 0.0, "states_at_fermi_level_per_eV_per_atom": 0.33, "unenhanced_sommerfeld_coefficient_mJ_per_K2_per_mol_of_atoms": 0.78, "density_g_per_cm3": 7.54, "volume_Å3_per_atom": 14.2, "magnetic_order": "none", "dimensions_of_bonding": 3, "is_polar": false, "nearest_neighbours_Å": {"Zn–Zn": 2.45, "Mg–Ru": 2.71}, "neighbours": {"Mg": "2 Ru at 2.71 Å and 12 Zn (8 at 2.81 and 4 at 2.83 Å)", "Ru": "2 Mg at 2.71 Å and 12 Zn (8 at 2.76 and 4 at 2.88 Å)", "Zn": "5 Zn at 2.45 to 2.81 Å, 3 Ru (2 at 2.76 and 1 at 2.88 Å) and 3 Mg (2 at 2.81 and 1 at 2.83 Å)"}, "lowest_mixture_of_other_formulas": [{"formula": "Mg2RuZn3", "space_group": "R-3m", "share_of_atoms": 0.5, "formation_energy_eV_per_atom": -0.238, "structure_is_from": "Alexandria"}, {"formula": "RuZn6", "space_group": "Fm-3m", "share_of_atoms": 0.389, "formation_energy_eV_per_atom": -0.162, "structure_is_from": "OQMD"}, {"formula": "RuZn3", "space_group": "I4/mmm", "share_of_atoms": 0.111, "formation_energy_eV_per_atom": -0.175, "structure_is_from": "the Materials Project"}], "energy_above_that_mixture_meV_per_atom": 44}, "notes_on_the_results": {"notes": ["No lower state came from starting with parallel or opposed spins."]}, "run_times": {"relaxation_and_ground_state": ["The learned potential PET-MAD, first guess at the structure, which DFT may not use (6 atoms): 14 s on 4 vCPUs (AMD EPYC).", "r²SCAN single point, 9 runs: from 7 s (6 atoms, 576 k-points, light settings) to 18 s (12 atoms, 250 k-points, spin-polarised, light settings) on 4 vCPUs, summing to 1.7 min.", "r²SCAN single point, 3 runs (12 atoms, spin-polarised, light settings): from 7 s (250 k-points) to 11 s (288 k-points) on 16 vCPUs (AMD EPYC), summing to 26 s.", "r²SCAN relaxation (6 atoms, 576 k-points, 5 steps): 11 s on 16 vCPUs (AMD EPYC).", "r²SCAN single point with band energies (6 atoms, 576 k-points, bands at 398 k-points): 7 s on 16 vCPUs (AMD EPYC).", "Together these used 19 vCPU-minutes."]}}